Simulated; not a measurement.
{"formula": "La3Ru2Si4", "space_group": "C2/m", "property": "Mössbauer parameters", "of": {"nucleus": "99Ru"}, "method": {"name": "r²SCAN", "program": "dft", "known_error": "In our tests its isomer shifts missed 11 measured ones by 0.06 mm/s on average, of a range of 1.9."}, "notes": ["The parameters are for atoms at rest. Velocities are for the γ ray of 89.4 keV. The coupling is eQVzz, for the excited level's tabulated quadrupole moment Q of +231 mb (Stone, IAEA, INDC(NDS)-0833, 2021).", "The isomer shift is against Ru metal, from the density at the nucleus by a straight line that is fitted to the measured shifts of 11 sites. Four of those are complex ions, which we calculated in salts of our own choice. We haven't compared this nucleus's calculated couplings with measured ones.", "Where the asymmetry is near 1, the signs and Vzz's axis say little."], "values": {"sites": {"Ru": {"isomer_shift_mm_per_s": -0.26, "quadrupole_coupling_mm_per_s": 0.17, "Vzz_1e21_V_per_m2": 2.16, "asymmetry": 0.94, "Vzz_axis": "towards a neighbouring Si"}}}, "structure": {"cell": {"a": 11.601, "b": 4.202, "c": 8.317, "beta": 108.47}, "sites": [["La", "2a", 0, 0, 0], ["La", "4i", 0.3947, 0, 0.3108], ["Ru", "4i", 0.3012, 0, 0.6432], ["Si", "4i", 0.1217, 0, 0.3982], ["Si", "4i", 0.2768, 0, 0.9215]], "relaxed_in": "r²SCAN", "starting_structure": "a calculated one from the Alexandria database"}, "ground_state": {"method": "r²SCAN", "program": "dft", "energy_above_hull_meV_per_atom": 83, "magnetic_order": "none"}, "notes_on_the_results": {"notes": ["By Löwdin's projections, Ru's d orbitals hold 7.51 electrons, and dxy + dx²−y² − (dxz + dyz)/2 − dz² is +0.08, with z along the axis of Vzz. These counts move charge from anions to cations, so they compare only between sites with like neighbours, and to about 0.03 electron. A positive imbalance makes Vzz more positive, but uneven p orbitals, which aren't counted, often outweigh it."]}, "run_times": {"this_property": ["r²SCAN single point with electric field gradients, 2 runs (9 atoms): 15 s (960 k-points) and 25 s (2,160 k-points) on 16 vCPUs (AMD EPYC).", "r²SCAN single point (9 atoms, 480 k-points): 12 s on 16 vCPUs (AMD EPYC).", "Together these used 14 vCPU-minutes."]}}